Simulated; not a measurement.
{"formula": "FeRu5Al6", "space_group": "Immm", "property": "relaxed structure and formation energy", "method": {"name": "r²SCAN", "program": "dft", "known_error": "On magnetic metals in our tests, it missed measured formation enthalpies by 0.08 eV per atom and volumes by 2% on average. Its competing phases and elements may have used any of our builds. Put on one zero, their energies agreed within 0.13 meV per atom in nine of ten, but about one magnetic run in fifty ended in another state."}, "notes": ["A learned potential took the relaxation's first steps, and DFT finished it. No distortion of lower symmetry was looked for, except any that an order of spins or orbitals brings, so the crystal may be unstable against one.", "The hull is built from a list of measured and predicted phases of these elements, in the same method. Most of those were relaxed by a learned potential and then loosely by DFT, which in a few left the potential's cell as it was.", "In our tests the cohesive energies of 22 transition metals missed by 0.4 eV per atom on average, and a compound carries its elements' errors in proportion.", "The states at the Fermi level are averaged over about 0.1 eV.", "A label such as Ru1 counts that element's sites, in the structure's order.", "The formation energy is relative to ferromagnetic bcc Fe, hcp Ru and fcc Al.", "Our list of phases has no other structure of this formula, so none was compared.", "r²SCAN puts the magnetic metals Cr, Fe and Co too low in energy beside many of their compounds, so one that has been made can seem unstable, most of all where that element is among its competing phases. In our tests, the formation energies of CoSb, Co₂P, Zr₂Co, HfCo₂, FeGe, FeSi and Cr₃Si lay about 0.1 to 0.2 eV per atom above measured ones, but those of Pt's alloys with Cr or Fe (CrPt₃, FePt, FePt₃ and Fe₃Pt) lay about as far below.", "r²SCAN can give a metal moments that are too large, or that the real one lacks, and can choose the wrong order."], "structure": {"cell": {"a": 4.199, "b": 6.052, "c": 12.562}, "sites": [["Fe", "2a", 0, 0, 0], ["Ru", "2d", 0.5, 0, 0.5], ["Ru", "4i", 0, 0, 0.3298], ["Ru", "4j", 0.5, 0, 0.1516], ["Al", "4h", 0, 0.2261, 0.5], ["Al", "8l", 0, 0.2619, 0.1728]], "relaxed_in": "r²SCAN", "before_relaxation": {"source": "a calculated one from the Alexandria database", "space_group": "Immm", "cell": {"a": 4.224, "b": 6.054, "c": 12.673}, "sites": [["Fe", "2a", 0, 0, 0], ["Ru", "2d", 0.5, 0, 0.5], ["Ru", "4i", 0, 0, 0.3307], ["Ru", "4j", 0.5, 0, 0.1551], ["Al", "4h", 0, 0.2344, 0.5], ["Al", "8l", 0, 0.2571, 0.1704]]}}, "values": {"formation_energy_eV_per_atom": -0.685, "energy_above_hull_meV_per_atom": 0, "cohesive_energy_eV_per_atom": 5.49, "band_gap_eV": 0.0, "states_at_fermi_level_per_eV_per_atom": 0.29, "unenhanced_sommerfeld_coefficient_mJ_per_K2_per_mol_of_atoms": 0.68, "density_g_per_cm3": 7.52, "volume_Å3_per_atom": 13.3, "magnetic_order": "antiferromagnetic", "kind_of_order_is_decided_in_this_method": true, "net_moment_μB_per_formula_unit": 0.0, "dimensions_of_bonding": 3, "is_polar": false, "nearest_neighbours_Å": {"Ru–Al": 2.51, "Fe–Al": 2.67}, "neighbours": {"Fe": "8 Al (4 at 2.67 and 4 at 2.69 Å) and 6 Ru (4 at 2.83 and 2 at 3.03 Å)", "Ru1": "8 Al (4 at 2.51 and 4 at 2.61 Å), 4 Ru at 3.00 Å and 2 Fe at 3.03 Å", "Ru2": "8 Al (2 at 2.53, 2 at 2.54 and 4 at 2.55 Å) and 6 Ru (2 at 3.00, 2 at 3.03 and 2 at 3.07 Å)", "Ru3": "8 Al (2 at 2.52, 2 at 2.63 and 4 at 2.64 Å), 2 Fe at 2.83 Å and 4 Ru (2 at 3.03 and 2 at 3.07 Å)", "Al1": "6 Ru (2 at 2.51, 2 at 2.52 and 2 at 2.54 Å), 2 Fe at 2.67 Å and 5 Al (1 at 2.74 and 4 at 3.02 Å)", "Al2": "7 Ru at 2.53 to 2.64 Å, 1 Fe at 2.69 Å and 5 Al (2 at 2.86, 1 at 2.88 and 2 at 3.02 Å)"}, "lowest_mixture_of_other_formulas": [{"formula": "RuAl", "space_group": "Pm-3m", "share_of_atoms": 0.5, "formation_energy_eV_per_atom": -0.712, "structure_is_from": "the Materials Project"}, {"formula": "Ru2Al3", "space_group": "I4/mmm", "share_of_atoms": 0.417, "formation_energy_eV_per_atom": -0.766, "structure_is_from": "the Materials Project"}, {"formula": "Fe", "share_of_atoms": 0.083}], "energy_above_that_mixture_meV_per_atom": -9}, "notes_on_the_results": {"notes": ["The relaxed crystal is itself among the listed phases, one from Alexandria."]}, "run_times": {"relaxation_and_ground_state": ["The learned potential PET-OMat, first guess at the structure, which DFT may not use (12 atoms): 10 s on 4 vCPUs (AMD EPYC).", "r²SCAN single point, 2 runs (12 atoms): 11 s (320 k-points, light settings) and 14 s (72 k-points, spin-polarised) on 4 vCPUs.", "r²SCAN single point, 11 runs (spin-polarised): from 7 s (12 atoms, 320 k-points, light settings) to 37 s (24 atoms, 240 k-points, light settings) on 16 vCPUs (AMD EPYC), summing to 3.2 min.", "r²SCAN relaxation, 2 runs (spin-polarised, 5 steps): 16 s (12 atoms, 243 k-points) and 52 s (24 atoms, 256 k-points) on 16 vCPUs (AMD EPYC).", "r²SCAN single point with band energies (24 atoms, 256 k-points, bands at 241 k-points, spin-polarised): 76 s on 16 vCPUs (AMD EPYC).", "Together these used 91 vCPU-minutes."]}}